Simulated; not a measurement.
{"formula": "NaLi2NpI6", "space_group": "R3", "property": "effective masses", "method": {"name": "r²SCAN+rVV10 without spin–orbit coupling or phonons, as the bare bands' conductivity masses, averaged over each edge's carriers at 300 K", "program": "The DFT code and BoltzTraP2 26.3.1"}, "notes": ["A carrier's mass is the harmonic mean over directions.", "The distance to the next band is the least at one k-point, among the states within 0.1 eV of the edge.", "A density-of-states mass is that of one band with both spins which would hold as many carriers.", "The moments are held in their order, which a real crystal may have lost at 300 K. Another order, even of nearly the same energy, can halve or double a heavy mass.", "Values are capped at 50 mₑ. A heavier mass is only rough, and the interpolation's noise can make it far too light.", "In reality an actinide's 5f bands are much changed by spin–orbit coupling and by correlation, which are left out, so the figures for any edge that is made of them are only a rough guide.", "Coordinates of k are in the reciprocal axes of the conventional cell.", "The remaining notes are on the crystal's structure and ground state.", "A partly filled 5f shell has several states in r²SCAN, and a calculation can end in one that is up to 0.1 eV per atom above the lowest, with another gap and another ranking of the magnetic orders.", "The ground state's moments on neptunium are the spins alone, without the orbital moments that spin–orbit coupling brings. The real moments on neptunium, and their order, may be quite different, or they may vanish.", "r²SCAN puts the filled 5f levels of neptunium too high and the empty ones too low, so the real gap may be much wider than r²SCAN's, as it was by 1.5 to 2 eV in our tests of three dioxides.", "r²SCAN+rVV10 can choose the wrong magnetic order, or give one to a crystal that really has none."], "caution": "Some of these results are doubtful; see the notes after them.", "structure": {"cell": {"a": 7.604, "c": 21.213}, "sites": [["Na", "3a", 0, 0, 0], ["Li", "3a", 0, 0, 0.1878], ["Li", "3a", 0, 0, 0.6894], ["Np", "3a", 0, 0, 0.5059], ["I", "9b", 0.0201, 0.3375, 0.7646], ["I", "9b", 0.0312, 0.6952, 0.266]], "relaxed_in": "r²SCAN+rVV10", "starting_structure": "a calculated one from the Alexandria database"}, "values": {"electron_mass_mₑ": "over 50", "electron_masses_by_direction_mₑ": {"in the ab plane": "over 50", "along c": "over 50"}, "electron_density_of_states_mass_mₑ": 20, "effective_density_of_conduction_states_at_300_K_per_cm3": 2.3e+21, "conduction_bottom_at": "near k = (0.29, 0.05, 1.17)", "distance_to_the_next_conduction_band_of_its_spin_eV": 0.05, "distance_to_the_conduction_bottom_of_the_other_spin_eV": 0.81, "hole_mass_mₑ": 7.9, "hole_masses_by_direction_mₑ": {"in the ab plane": 18, "along c": 3.7}, "hole_density_of_states_mass_mₑ": 4.0, "effective_density_of_valence_states_at_300_K_per_cm3": 2e+20, "valence_top_at": "Γ", "distance_to_the_next_valence_band_of_its_spin_eV": 0.06, "distance_to_the_valence_top_of_the_other_spin_eV": 1.16}, "ground_state": {"method": "r²SCAN+rVV10", "program": "dft", "energy_above_hull_meV_per_atom": 34, "magnetic_order": "ferromagnetic", "kind_of_order_is_decided_in_this_method": false}, "notes_on_the_results": {"notes": ["Electrons, whose edge lies at a point near k = (0.29, 0.05, 1.17): 170 mₑ in the ab plane and 190 along c, with a harmonic mean of 180. Their density-of-states mass, that of one band with both spins which would hold as many carriers as all their valleys do, is 20.4 mₑ. At the edge's own wavevector, the next band of its spin lies 0.07 eV higher. Among the states within 0.1 eV of the edge, that vertical distance falls to about 0.05 eV. The other spin's edge lies about 0.81 eV higher.", "HSE06 puts the conduction bottom at zone-boundary point k = (0.5, 0, 0.5), so the electrons' masses may differ from these.", "The gap of these bands, 1.85 eV, is well under HSE06's, 3.49, so their edges may be other states than the real ones, or have other shapes.", "The remaining notes are on the crystal's structure and ground state.", "The magnetic order is undecided, since the lowest states are too close to rank with confidence. The spins lie 7.6 Å or more apart and hardly couple, so they would be paramagnetic at all but the lowest temperatures.", "The gap depends on the order: in r²SCAN+rVV10 and on the same k-points, another state, with opposed spins and no net moment, has a gap that is 0.08 eV wider."], "on_the_method": {"known_error": "We have no test on magnets or on bands as narrow as its electrons' and holes', whose masses depend strongly on the functional, and whose real carriers often hop as small polarons."}}, "run_times": {"this_property": ["r²SCAN+rVV10 single point with band energies, 6 runs (10 atoms, 128 k-points, spin-polarised): from 83 s (bands at 3 k-points) to 4.9 min (bands at 320 k-points) on 16 vCPUs (Intel Xeon), summing to 17 min.", "BoltzTraP2, band interpolation and Boltzmann transport (10 atoms, 7 bands, 76 irreducible k-points): 7 s on 4 vCPUs (AMD EPYC).", "Together these used 4.6 vCPU-hours."]}}